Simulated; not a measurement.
{"formula": "Sc2Te3", "space_group": "P2_1/m", "property": "electric field gradients and quadrupole couplings", "method": {"name": "r²SCAN+rVV10", "program": "dft", "known_error": "In our tests on 74 crystals, 83 quadrupole couplings of various elements lay typically 10% from the measured ones, and within 25% four times in five, though small ones can be far off."}, "notes": ["The gradients are for atoms at rest. Vzz is the tensor's principal value of largest size. A coupling is the size of eQVzz/h, for the isotope's tabulated quadrupole moment Q (Stone, IAEA, INDC(NDS)-0833, 2021). A site's number counts its element's sites in the structure's order.", "Spin–orbit coupling is left out, which can move the gradients at and beside Te. In our tests it moved some heavy elements' by next to nothing, and Bi's in Bi₂Se₃ by over half.", "The remaining notes are on the crystal's structure and ground state.", "The ground state's two gaps alone don't show whether spin–orbit coupling has inverted the bands.", "With spin–orbit coupling a gap in r²SCAN+rVV10 is usually too narrow, unless the bands are inverted, so it needn't be nearer the real one than the gap without."], "caution": "Some of these results are doubtful; see the notes after them.", "values": {"sites": {"Sc1": {"Vzz_1e21_V_per_m2": -0.74, "asymmetry": 0.29, "Vzz_axis": "at 17° to its shortest bond (to Te)", "isotope": "45Sc", "quadrupole_coupling_size_MHz": 3.96, "highest_NQR_line_MHz": 0.841}, "Sc2": {"Vzz_1e21_V_per_m2": -0.79, "asymmetry": 0.17, "Vzz_axis": "at 55° to its shortest bond (to Te)", "isotope": "45Sc", "quadrupole_coupling_size_MHz": 4.2, "highest_NQR_line_MHz": 0.897}, "Te1": {"Vzz_1e21_V_per_m2": 4.51, "asymmetry": 0.97}, "Te2": {"Vzz_1e21_V_per_m2": 3.3, "asymmetry": 0.11}, "Te3": {"Vzz_1e21_V_per_m2": -5.79, "asymmetry": 0.84}}}, "structure": {"cell": {"a": 7.201, "b": 4.113, "c": 10.368, "beta": 102.78}, "sites": [["Sc", "2e", 0.1324, 0.25, 0.1464], ["Sc", "2e", 0.2701, 0.25, 0.5102], ["Te", "2e", 0.5217, 0.25, 0.3256], ["Te", "2e", 0.748, 0.25, 0.0043], ["Te", "2e", 0.9657, 0.25, 0.6608]], "relaxed_in": "r²SCAN+rVV10", "starting_structure": "a calculated one from the Alexandria database"}, "ground_state": {"method": "r²SCAN+rVV10", "program": "dft", "energy_above_hull_meV_per_atom": 15, "magnetic_order": "none"}, "notes_on_the_results": {"notes": ["Where the asymmetry is near 1, Vzz's sign and axis say little.", "The remaining notes are on the crystal's structure and ground state.", "The crystal lies 15 meV per atom above another structure of this formula, a measured one (COD 9008008) in space group Fddd.", "In r²SCAN+rVV10, a gap as narrow as this crystal's is often half the real one, or less."]}, "run_times": {"this_property": ["r²SCAN+rVV10 single point with electric field gradients (10 atoms, 120 k-points): 27 s on 4 vCPUs (AMD EPYC)."]}}